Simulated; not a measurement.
{"formula": "ScCu2Au", "space_group": "I4/mmm", "property": "Bader charges", "method": {"name": "r²SCAN, with Bader's analysis of the density", "program": "our DFT code", "known_error": "In our tests on over 100 crystals, our DFT code's and VASP's mean charges of an element differed by 0.01 e in the median, and by about 0.3 e at most, in perchlorates, where our DFT code's match a calculation with all the electrons."}, "notes": ["A Bader charge is not an oxidation state: in a salt it's usually smaller, and in an alloy it also counts how the atoms share the space.", "Our own script averages the atoms' charges, and gives any maximum of the density on a bond between two like atoms of a non-metal or metalloid to those atoms.", "Electrons between the atoms, as in an electride, count as an atom's unless the density has a maximum there.", "The values leave out spin–orbit coupling."], "values": {"mean_charges_e": {"Sc": 1.62, "Cu": -0.24, "Au": -1.14}, "mean_basin_volumes_Å3": {"Sc": 10.1, "Cu": 14.2, "Au": 21.9}}, "structure": {"cell": {"a": 4.013, "c": 7.505}, "sites": [["Sc", "2a", 0, 0, 0], ["Cu", "4d", 0, 0.5, 0.25], ["Au", "2b", 0, 0, 0.5]], "relaxed_in": "r²SCAN", "starting_structure": "a calculated one from the Alexandria database"}, "ground_state": {"method": "r²SCAN", "program": "our DFT code", "energy_above_hull_meV_per_atom": 85, "magnetic_order": "none"}, "run_times": {"this_property": ["Our DFT code, r²SCAN single point with Bader charges (4 atoms, 3,456 k-points): 22 s on 4 vCPUs (Intel Xeon)."]}}